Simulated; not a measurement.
{"formula": "Rb2HoYO4", "space_group": "P-3m1", "property": "relaxed structure and formation energy", "method": {"name": "r²SCAN", "program": "our DFT code", "known_error": "On compounds of trivalent lanthanides with 4f in the core in our tests, it missed measured volumes by 1.5% and five formation enthalpies by 0.1 eV per atom on average. Its competing phases and elements may have used any of our builds. Put on one zero, their energies agreed within 0.13 meV per atom in nine of ten, but about one magnetic run in fifty ended in another state."}, "notes": ["A learned potential took the relaxation's first steps, and DFT finished it. No distortion of lower symmetry was looked for, except any that an order of spins or orbitals brings, so the crystal may be unstable against one.", "The hull is built from a list of measured and predicted phases of these elements, in the same method. Most of those were relaxed by a learned potential and then loosely by DFT, which in a few left the potential's cell as it was.", "A label such as O1 counts that element's sites, in the structure's order.", "Our list of phases has no other structure of this formula, so none was compared.", "Ho is calculated as trivalent, with its 4f electrons held in the core, so their moment and levels are left out. Its PAW file is pslibrary's, regenerated with an added f projector that was set by agreement with VASP.", "Holding 4f in the core leaves false steps in formation energy from one lanthanide to the next. In our tests against measurement, and relative to La₂O₃, the sesquioxides in plain r²SCAN are bound too weakly by 0.4 eV for each Pr, 0.25 for Nd and 0.1 for Sm, and too strongly by up to 0.1 for Tb to Er and 0.2 for Tm. Gd's and Lu's, with 4f in the valence, are 0.15 and 0.2 too weak on that scale. The steps are smaller in alloys. The energy above the hull mostly cancels these steps. A frozen 4f shell overstates the lanthanides' contraction. In our r²SCAN tests against measured cells, insulators' volumes were typically 2% too large with Pr or Nd and 1 to 2% too small with Dy to Tm, against 0.5% too large with Y, La or Lu.", "The gap in r²SCAN is usually too narrow, but the 4f levels that are left out, above all Pr's and Tb's, can really lie inside a wide gap, and make the real one narrower still."], "values": {"formation_energy_eV_per_atom": -2.977, "energy_above_hull_meV_per_atom": 1, "band_gap_eV": 4.34, "gap_is_direct": false, "least_direct_gap_eV": 4.52, "density_g_per_cm3": 6.0, "volume_Å3_per_atom": 16.91, "magnetic_order_without_4f_moments": "none", "dimensions_of_bonding": 3, "is_polar": false, "nearest_neighbours_Å": {"Ho–O": 2.3, "Y–O": 2.31, "Rb–O": 2.91}, "neighbours": {"Rb": "6 O at 2.91 Å [RbO₆ trigonal prism]", "Ho": "6 O at 2.30 Å [HoO₆ octahedron, angles 82 to 98°]", "Y": "6 O at 2.31 Å [YO₆ octahedron, angles 83 to 97°]", "O1": "3 Y at 2.31 Å and 3 Rb at 2.91 Å", "O2": "3 Ho at 2.30 Å and 3 Rb at 2.91 Å"}, "shortest_distances_of_other_pairs_Å": {"Rb–Rb": 3.47, "Ho–Ho": 3.47, "Y–Y": 3.47, "Rb–Ho": 3.81, "Rb–Y": 3.82}, "lowest_mixture_of_other_formulas": [{"formula": "RbHoO2", "space_group": "P6_3/mmc", "share_of_atoms": 0.5, "formation_energy_eV_per_atom": -2.999, "structure_is_by_analogy": true}, {"formula": "RbYO2", "space_group": "P6_3/mmc", "share_of_atoms": 0.5, "formation_energy_eV_per_atom": -2.957, "structure_is_by_analogy": true}], "energy_above_that_mixture_meV_per_atom": 1}, "structure": {"cell": {"a": 3.466, "c": 12.998}, "sites": [["Rb", "2d", "1/3", "2/3", 0.2494], ["Ho", "1a", 0, 0, 0], ["Y", "1b", 0, 0, 0.5], ["O", "2d", "1/3", "2/3", 0.5884], ["O", "2d", "1/3", "2/3", 0.9128]], "relaxed_in": "r²SCAN", "before_relaxation": {"source": "a calculated one from the Open Quantum Materials Database", "space_group": "P-3m1", "cell": {"a": 3.464, "c": 12.909}, "sites": [["Rb", "2d", "1/3", "2/3", 0.2498], ["Ho", "1a", 0, 0, 0], ["Y", "1b", 0, 0, 0.5], ["O", "2d", "1/3", "2/3", 0.5904], ["O", "2d", "1/3", "2/3", 0.9112]]}}, "notes_on_the_results": {"notes": ["Through its 6 O, Ho shares edges with 6 Ho. Through its 6 O, Y shares edges with 6 Y. That count leaves out Rb.", "The formation energy is relative to bcc Rb, hcp Ho (taken without spin, though weak 5d moments would lower that metal by about 20 meV per atom in r²SCAN with 4f frozen), hcp Y (ferromagnetic in r²SCAN, unlike the real metal; the moments lower that metal by about 40 meV per Y atom) and O₂ molecules.", "The RbHoO₂ in the mixture lies 2 meV per atom below a measured form, which is in space group R-3m (COD 1528049).", "No moments survive from a start with parallel spins.", "The band gap is indirect, from Γ to M. The least direct gap lies at Γ."]}, "run_times": {"relaxation_and_ground_state": ["The learned potential PET-OMat, first guess at the structure, which DFT may not use (8 atoms): 10 s on 4 vCPUs (AMD EPYC).", "Our DFT code, r²SCAN single point, 2 runs (8 atoms): 9 s (98 k-points, spin-polarised) and 10 s (324 k-points) on 4 vCPUs (Intel Xeon).", "Our DFT code, r²SCAN relaxation (8 atoms, 98 k-points, 5 steps): 17 s on 4 vCPUs (Intel Xeon).", "Our DFT code, r²SCAN single point with band energies, 2 runs (8 atoms, 98 k-points): 8 s (bands at 11 k-points) and 12 s (bands at 69 k-points) on 4 vCPUs (Intel Xeon).", "Together these used 4.4 vCPU-minutes."]}}